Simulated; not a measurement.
{"material": "amorphous Si₀.₇Ca₀.₃O₁.₇ on Si", "family": "amorphous insulators on silicon, germanium and other cubic channels", "design": {"channel": "Si", "host": "Si", "guest": "Ca", "share": 0.3, "nitrogen": 0}, "what": "one cell of amorphous Si₀.₇Ca₀.₃O₁.₇", "formula": "Ca13O73Si30", "method": "Quenched from the melt with the learned potential PET-MAD, which also gave the vibrations, and relaxed with its cell in r²SCAN (our DFT code). The gap with vibrations is from one snapshot, so its difference from the gap at rest is noisy. A gap is at Γ. It passes over one filled level for every 20 anions, and up to as many empty ones that are spread over fewer than ten atoms. The optical permittivity is from r²SCAN in VASP.", "check_against_measurements": {"summary": "This method failed its check, against internal photoemission from one group on 12 channels and photoemission from seven groups on silicon. Between channels, a change in the insulator's conduction edge over the channel's valence edge was 0.68 eV off (root mean square), where 0.5 was allowed and predicting no change gives 0.70. A change of insulator was 0.69 eV off for electrons, against 0.64, and 0.87 for holes, against 0.92. Without silica, both were about twice as far off as predicting no change. Against internal photoemission, the conduction edges of insulators other than silica lay 0.5 eV too low on silicon, on average, and 0.5 eV too high on germanium. Barriers for holes were 0.7 eV too high on average, and Al₂O₃'s and HfO₂'s on silicon 0.9 to 2.3 eV too high. Nine of the alloy channels weren't compared, SiGe among them. The channel's gap, which the barrier for electrons subtracts, is unchecked, as are the density, the permittivity and the bonds.", "properties": {}}, "caveats": ["By our own rule, a cell is partly crystallised if its cations' strongest Bragg peak is over half a perfect crystal's. Glassy ones have 0.15 to 0.4 of it, and some lie between.", "The hybrid's gaps of these glasses can miss those of real films by about 2 eV either way. Silica's is 9.9 eV against a measured 8.9 (Afanas'ev and Stesmans, 2000)."], "quench_ps": 14.1, "partly_crystallised": false, "density_g_cm3": 2.431, "optical_permittivity_zz": 2.338, "gap_ev": {"r2scan": 4.991, "hse06": 6.06, "dielectric_dependent_pbe0": 8.556, "dielectric_dependent_pbe0_with_vibrations": 8.186}, "cations": {"Ca": {"anions_around": 5.462, "median_bond_angstrom": 2.383}, "Si": {"anions_around": 4.033, "median_bond_angstrom": 1.627}}, "largest_force_left_ev_angstrom": 0.044, "structure_from_learned_potential": {"lattice_angstrom": [[12.021, 0.0, 0.0], [0.0, 12.021, 0.0], [0.0, 0.0, 12.021]], "sites_fractional": [["O", 0.8138, 0.7315, 0.9968], ["O", 0.6157, 0.4179, 0.1128], ["O", 0.7527, 0.2038, 0.6833], ["O", 0.0486, 0.4527, 0.043], ["O", 0.1912, 0.2281, 0.6973], ["O", 0.6832, 0.0195, 0.594], ["O", 0.9639, 0.888, 0.9887], ["Si", 0.9496, 0.4324, 0.6162], ["O", 0.2888, 0.6075, 0.2185], ["O", 0.9017, 0.7598, 0.3427], ["O", 0.6983, 0.2167, 0.0554], ["O", 0.8064, 0.586, 0.2284], ["O", 0.3406, 0.5569, 0.7557], ["O", 0.5286, 0.0229, 0.2729], ["Si", 0.365, 0.506, 0.6318], ["O", 0.1757, 0.9103, 0.0216], ["Si", 0.3745, 0.8415, 0.6213], ["Si", 0.0943, 0.8574, 0.9311], ["O", 0.5018, 0.4798, 0.6351], ["O", 0.3839, 0.9692, 0.6061], ["O", 0.2748, 0.3016, 0.0633], ["Si", 0.2432, 0.2833, 0.5863], ["Si", 0.243, 0.2127, 0.1636], ["Ca", 0.7068, 0.5814, 0.0542], ["Si", 0.8146, 0.989, 0.5855], ["O", 0.4397, 0.809, 0.9699], ["Si", 0.5917, 0.9788, 0.1597], ["O", 0.8923, 0.3208, 0.5642], ["O", 0.5979, 0.8105, 0.8173], ["Ca", 0.3451, 0.9947, 0.0157], ["Ca", 0.5715, 0.1264, 0.9121], ["Si", 0.0244, 0.4704, 0.9125], ["O", 0.2214, 0.7917, 0.3331], ["O", 0.8444, 0.9002, 0.4877], ["Si", 0.571, 0.4621, 0.5108], ["O", 0.9764, 0.7168, 0.1462], ["Ca", 0.1541, 0.601, 0.0902], ["O", 0.1435, 0.2386, 0.8911], ["O", 0.14, 0.5142, 0.8525], ["O", 0.4222, 0.7184, 0.3574], ["Si", 0.4863, 0.7693, 0.0915], ["O", 0.4838, 0.3751, 0.4508], ["Ca", 0.0132, 0.2642, 0.043], ["O", 0.0014, 0.2853, 0.3271], ["O", 0.3749, 0.8023, 0.1669], ["Ca", 0.3672, 0.0993, 0.7276], ["O", 0.5222, 0.0358, 0.0632], ["O", 0.2211, 0.2875, 0.2719], ["O", 0.2762, 0.4121, 0.604], ["Si", 0.4745, 0.8538, 0.8441], ["Si", 0.9121, 0.6599, 0.2534], ["Ca", 0.0392, 0.9895, 0.1389], ["Ca", 0.7751, 0.8703, 0.8547], ["O", 0.0573, 0.8515, 0.4732], ["O", 0.1081, 0.8798, 0.8042], ["O", 0.1497, 0.4453, 0.3916], ["O", 0.3536, 0.5943, 0.5308], ["Si", 0.6532, 0.298, 0.1594], ["O", 0.8975, 0.1256, 0.1038], ["O", 0.2553, 0.8009, 0.5606], ["Si", 0.9418, 0.8767, 0.3969], ["Si", 0.4631, 0.1398, 0.2555], ["O", 0.3143, 0.3736, 0.8605], ["O", 0.9613, 0.9751, 0.3106], ["O", 0.8669, 0.7164, 0.7575], ["O", 0.5358, 0.2393, 0.202], ["Si", 0.837, 0.5919, 0.7955], ["Ca", 0.8696, 0.1487, 0.3092], ["O", 0.8635, 0.9466, 0.7001], ["O", 0.7482, 0.2932, 0.2554], ["O", 0.9198, 0.5534, 0.899], ["O", 0.1369, 0.1444, 0.1246], ["O", 0.0625, 0.3872, 0.6743], ["Si", 0.9402, 0.7536, 0.0195], ["O", 0.586, 0.1992, 0.5247], ["Ca", 0.4263, 0.493, 0.1212], ["O", 0.5593, 0.5881, 0.4587], ["Si", 0.1719, 0.777, 0.4586], ["O", 0.3468, 0.1261, 0.183], ["O", 0.7464, 0.038, 0.9467], ["Si", 0.6388, 0.1423, 0.6366], ["O", 0.0626, 0.7213, 0.9589], ["O", 0.3894, 0.7957, 0.7514], ["O", 0.8708, 0.5046, 0.6946], ["Si", 0.0733, 0.2782, 0.7677], ["O", 0.528, 0.6437, 0.091], ["Si", 0.0684, 0.5458, 0.4187], ["O", 0.987, 0.3503, 0.8608], ["O", 0.7203, 0.0253, 0.1686], ["Si", 0.4534, 0.668, 0.4751], ["O", 0.4777, 0.7654, 0.5646], ["Si", 0.273, 0.2647, 0.9292], ["O", 0.3103, 0.5554, 0.9829], ["O", 0.8784, 0.1049, 0.5394], ["O", 0.4215, 0.1787, 0.376], ["O", 0.449, 0.9825, 0.8512], ["O", 0.5881, 0.8448, 0.1428], ["Si", 0.8776, 0.2052, 0.6327], ["Ca", 0.9965, 0.8204, 0.6753], ["Si", 0.3235, 0.7259, 0.2668], ["Ca", 0.8147, 0.4313, 0.3643], ["O", 0.3543, 0.1626, 0.9136], ["Ca", 0.5684, 0.6427, 0.7448], ["O", 0.1283, 0.6502, 0.4757], ["O", 0.5496, 0.1492, 0.7318], ["Si", 0.772, 0.098, 0.0617], ["O", 0.0095, 0.5766, 0.3016], ["O", 0.9763, 0.1906, 0.7235], ["O", 0.969, 0.5057, 0.502], ["Si", 0.2755, 0.5043, 0.866], ["Si", 0.4676, 0.2439, 0.482], ["O", 0.7105, 0.5742, 0.8364], ["O", 0.1665, 0.2545, 0.4805], ["Si", 0.1258, 0.314, 0.3649], ["O", 0.6963, 0.4308, 0.5044], ["O", 0.3678, 0.2268, 0.5743]]}, "structure_after_r2scan": {"lattice_angstrom": [[11.618, 0.011, 0.003], [0.011, 12.396, 0.032], [0.003, 0.032, 12.008]], "sites_fractional": [["O", 0.8111, 0.7312, 0.9941], ["O", 0.6187, 0.4136, 0.1069], ["O", 0.7488, 0.1935, 0.6946], ["O", 0.0484, 0.454, 0.0453], ["O", 0.1923, 0.2312, 0.7001], ["O", 0.6798, 0.0202, 0.5936], ["O", 0.962, 0.8841, 0.9884], ["Si", 0.9425, 0.4267, 0.62], ["O", 0.2928, 0.6028, 0.2211], ["O", 0.8912, 0.7674, 0.3338], ["O", 0.6982, 0.2139, 0.0476], ["O", 0.8006, 0.589, 0.2237], ["O", 0.3495, 0.5541, 0.7586], ["O", 0.5302, 0.0258, 0.2723], ["Si", 0.3706, 0.504, 0.6339], ["O", 0.1771, 0.9135, 0.0204], ["Si", 0.3733, 0.8362, 0.6226], ["Si", 0.097, 0.8568, 0.9303], ["O", 0.5112, 0.4784, 0.6333], ["O", 0.3841, 0.96, 0.6061], ["O", 0.2807, 0.301, 0.065], ["Si", 0.2438, 0.2885, 0.5899], ["Si", 0.2436, 0.217, 0.166], ["Ca", 0.7102, 0.5792, 0.046], ["Si", 0.8151, 0.9891, 0.5826], ["O", 0.4382, 0.8112, 0.9729], ["Si", 0.5923, 0.9793, 0.159], ["O", 0.8856, 0.3151, 0.5759], ["O", 0.5967, 0.8167, 0.8164], ["Ca", 0.3422, 0.0039, 0.0156], ["Ca", 0.5687, 0.1244, 0.9058], ["Si", 0.0225, 0.47, 0.9145], ["O", 0.2131, 0.7774, 0.3326], ["O", 0.836, 0.9121, 0.4754], ["Si", 0.5783, 0.462, 0.5074], ["O", 0.9784, 0.7116, 0.1453], ["Ca", 0.1554, 0.6007, 0.0895], ["O", 0.1448, 0.2453, 0.8948], ["O", 0.1409, 0.5127, 0.8524], ["O", 0.4226, 0.7173, 0.3628], ["Si", 0.4873, 0.7707, 0.0935], ["O", 0.487, 0.3758, 0.4504], ["Ca", 0.0083, 0.2703, 0.0449], ["O", 0.9977, 0.2982, 0.3274], ["O", 0.3714, 0.7956, 0.1701], ["Ca", 0.3537, 0.0907, 0.7223], ["O", 0.5234, 0.0349, 0.0604], ["O", 0.2232, 0.2919, 0.273], ["O", 0.279, 0.4125, 0.6098], ["Si", 0.4687, 0.8556, 0.8463], ["Si", 0.9059, 0.6639, 0.2535], ["Ca", 0.0396, 0.9944, 0.1318], ["Ca", 0.7782, 0.8716, 0.8539], ["O", 0.0502, 0.846, 0.4699], ["O", 0.1108, 0.8792, 0.803], ["O", 0.1531, 0.4527, 0.388], ["O", 0.3537, 0.5917, 0.5349], ["Si", 0.6569, 0.2959, 0.1512], ["O", 0.9012, 0.1265, 0.0992], ["O", 0.2513, 0.7957, 0.561], ["Si", 0.9366, 0.8792, 0.3889], ["Si", 0.4668, 0.1415, 0.2571], ["O", 0.3208, 0.3757, 0.8639], ["O", 0.9655, 0.975, 0.3045], ["O", 0.8689, 0.7108, 0.7549], ["O", 0.5399, 0.2374, 0.2005], ["Si", 0.834, 0.5915, 0.7946], ["Ca", 0.8758, 0.1511, 0.3051], ["O", 0.8657, 0.9358, 0.6923], ["O", 0.7587, 0.2916, 0.2432], ["O", 0.9163, 0.5532, 0.9012], ["O", 0.1333, 0.1517, 0.1275], ["O", 0.0606, 0.3852, 0.6791], ["Si", 0.9407, 0.7534, 0.0203], ["O", 0.5939, 0.2039, 0.5257], ["Ca", 0.433, 0.4972, 0.1241], ["O", 0.5631, 0.5853, 0.4577], ["Si", 0.1656, 0.7695, 0.4593], ["O", 0.3462, 0.1286, 0.1862], ["O", 0.7485, 0.0377, 0.9418], ["Si", 0.6349, 0.138, 0.6372], ["O", 0.0677, 0.7245, 0.9588], ["O", 0.3838, 0.7935, 0.7541], ["O", 0.8648, 0.5024, 0.6968], ["Si", 0.0721, 0.2812, 0.7731], ["O", 0.5324, 0.649, 0.0922], ["Si", 0.0655, 0.5455, 0.4244], ["O", 0.9821, 0.3535, 0.8654], ["O", 0.7246, 0.0258, 0.1646], ["Si", 0.4558, 0.6644, 0.4786], ["O", 0.4796, 0.7576, 0.5704], ["Si", 0.2793, 0.2682, 0.9306], ["O", 0.3152, 0.5533, 0.9843], ["O", 0.8826, 0.1044, 0.5481], ["O", 0.4268, 0.1819, 0.3775], ["O", 0.4364, 0.9796, 0.8511], ["O", 0.5877, 0.8491, 0.1455], ["Si", 0.8765, 0.2012, 0.6416], ["Ca", 0.0023, 0.8112, 0.6738], ["Si", 0.3232, 0.7188, 0.2693], ["Ca", 0.8243, 0.4306, 0.3476], ["O", 0.3594, 0.1668, 0.9112], ["Ca", 0.5596, 0.6527, 0.7467], ["O", 0.1198, 0.6479, 0.4865], ["O", 0.5369, 0.1411, 0.7267], ["Si", 0.7728, 0.0976, 0.0561], ["O", 0.0012, 0.5824, 0.311], ["O", 0.9759, 0.1908, 0.7353], ["O", 0.9666, 0.494, 0.504], ["Si", 0.2807, 0.5023, 0.868], ["Si", 0.472, 0.2484, 0.482], ["O", 0.703, 0.5787, 0.8367], ["O", 0.1637, 0.2669, 0.483], ["Si", 0.1268, 0.3244, 0.3658], ["O", 0.7069, 0.4313, 0.492], ["O", 0.3695, 0.2296, 0.5741]]}, "run_times": ["r²SCAN and HSE06 on the channel's crystal in our DFT code (8 atoms): 26 s on 16 vCPUs (Intel Xeon).", "melt, quench and vibrations of the glass with PET-MAD, 6 runs (116 atoms): 2,373 to 3,043 s each on 4 vCPUs (AMD EPYC).", "r²SCAN relaxation of the glass in our DFT code, 6 runs (116 atoms): 282 to 1,093 s each on 16 vCPUs (AMD EPYC, Intel Xeon).", "levels of the glass in our DFT code, once with HSE06 and twice with dielectric-dependent PBE0, 6 runs (116 atoms): 269 to 482 s each on 16 vCPUs (AMD EPYC, Intel Xeon).", "melt and quench of the insulator on the channel with PET-MAD, 10 runs (231 atoms): 1,074 to 1,329 s each on 16 vCPUs (AMD EPYC).", "r²SCAN relaxation of the stack in our DFT code, 10 runs (231 atoms): 132 to 543 s each on 16 vCPUs (AMD EPYC, Intel Xeon)."]}